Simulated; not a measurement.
{"series": "Capture at the levels of Sn_Hf–W_Hf in monoclinic HfO₂", "what_changes": "the charge", "about": "These values are gathered from the members' own records, and the series may have further members that aren't given here. A pair of members is compared in the methods that have both. The methods disagree on it if two put it in opposite orders, each by more than any stated margin, and it's otherwise too close to tell if one is within that margin. Signs are counted likewise. A percentage is null where the mean size is within the margin. Agreement between methods doesn't show that they're right.", "quantities": [{"quantity": "the level above the valence band, in eV", "methods_and_checks": ["DFT, in supercells of 120 to 224 sites, with the screened hybrid HSE06, r²SCAN with 1/ε∞ of exact exchange (DD-r²SCAN), the middle-range hybrid HISS and plain r²SCAN. Each has its own band edges and its own curves, along the line between the two charges' minima. A small v is a vacancy. HSE06's levels passed their lab check, missing 55 measured ones, mostly in Si, Ge and GaN, by 0.13 eV on average (10% of the gap), while HISS's and r²SCAN's failed it. HSE06's differences within a host missed by 0.14 eV, nearly their own mean size, its only three in oxides were about 0.4 eV too shallow, and no gate oxide or silicon nitride was checked."], "members": [{"member": "(+2/+1)", "HSE06": 2.94, "DD-r²SCAN": 3.27, "HISS": 3.29, "r²SCAN": 2.33}, {"member": "(+1/0)", "HSE06": 3.53, "DD-r²SCAN": 3.84, "HISS": 3.97, "r²SCAN": 2.83}, {"member": "(0/-1)", "note": "-1 is never the stable charge. Its own record has further notes.", "HSE06": 4.7, "DD-r²SCAN": 5.28, "HISS": 5.48, "r²SCAN": 3.91}, {"member": "(-1/-2)", "note": "-1 is never the stable charge. Its own record has further notes.", "HSE06": 4.32, "DD-r²SCAN": 4.86, "HISS": 5.02, "r²SCAN": 3.63}, {"member": "(-2/-3)", "note": "Its own record has further notes. It's outside the gap in r²SCAN.", "HSE06": 5.46, "DD-r²SCAN": 5.82, "HISS": 6.03, "r²SCAN": 4.71}], "agreement": {"margin": 0.03, "all methods": {"on_each_member's_sign": {"agree": 5, "disagree": 0}, "on_each_pair's_order": {"agree": 10, "disagree": 0}}, "DD-r²SCAN against HSE06": {"on_each_member's_sign": {"agree": 5, "disagree": 0}, "on_each_pair's_order": {"agree": 10, "disagree": 0}, "mean_difference": 0.424, "mean_absolute_difference_as_percent_of_the_mean_size": 10.1, "mean_absolute_difference_in_changes_between_members_as_percent_of_their_mean_size": 12.1}, "HISS against HSE06": {"on_each_member's_sign": {"agree": 5, "disagree": 0}, "on_each_pair's_order": {"agree": 10, "disagree": 0}, "mean_difference": 0.568, "mean_absolute_difference_as_percent_of_the_mean_size": 13.6, "mean_absolute_difference_in_changes_between_members_as_percent_of_their_mean_size": 18.0}, "r²SCAN against HSE06": {"on_each_member's_sign": {"agree": 5, "disagree": 0}, "on_each_pair's_order": {"agree": 10, "disagree": 0}, "mean_difference": -0.708, "mean_absolute_difference_as_percent_of_the_mean_size": 16.9, "mean_absolute_difference_in_changes_between_members_as_percent_of_their_mean_size": 6.8}}}, {"quantity": "the mean of the two charges' relaxation energies, in eV", "methods_and_checks": ["DFT, in supercells of 120 to 224 sites, with the screened hybrid HSE06, r²SCAN with 1/ε∞ of exact exchange (DD-r²SCAN), the middle-range hybrid HISS and plain r²SCAN. Each has its own band edges and its own curves, along the line between the two charges' minima. A small v is a vacancy. These missed their lab check: 20 in HSE06, mostly in GaN, were too large by 0.17 eV on average (53% of their mean), as an offset and not a factor, though changes within a host were good to 28%."], "members": [{"member": "(+2/+1)", "HSE06": 0.97, "DD-r²SCAN": 1.01, "HISS": 1.05, "r²SCAN": 0.89}, {"member": "(+1/0)", "HSE06": 0.97, "DD-r²SCAN": 1.02, "HISS": 1.06, "r²SCAN": 0.88}, {"member": "(0/-1)", "note": "-1 is never the stable charge. Its own record has further notes.", "HSE06": 1.12, "DD-r²SCAN": 1.22, "HISS": 1.31, "r²SCAN": 0.94}, {"member": "(-1/-2)", "note": "-1 is never the stable charge. Its own record has further notes.", "HSE06": 1.02, "DD-r²SCAN": 1.12, "HISS": 1.2, "r²SCAN": 0.86}, {"member": "(-2/-3)", "note": "Its own record has further notes. HSE06's and r²SCAN's rest on an extended curve.", "HSE06": 1.32, "DD-r²SCAN": 1.37, "HISS": 1.45, "r²SCAN": 1.19}], "agreement": {"margin": 0.03, "all methods": {"on_each_member's_sign": {"agree": 5, "disagree": 0}, "on_each_pair's_order": {"agree": 7, "disagree": 0}}, "DD-r²SCAN against HSE06": {"on_each_member's_sign": {"agree": 5, "disagree": 0}, "on_each_pair's_order": {"agree": 9, "disagree": 0}, "mean_difference": 0.068, "mean_absolute_difference_as_percent_of_the_mean_size": 6.3, "mean_absolute_difference_in_changes_between_members_as_percent_of_their_mean_size": 20.0}, "HISS against HSE06": {"on_each_member's_sign": {"agree": 5, "disagree": 0}, "on_each_pair's_order": {"agree": 9, "disagree": 0}, "mean_difference": 0.134, "mean_absolute_difference_as_percent_of_the_mean_size": 12.4, "mean_absolute_difference_in_changes_between_members_as_percent_of_their_mean_size": 36.5}, "r²SCAN against HSE06": {"on_each_member's_sign": {"agree": 5, "disagree": 0}, "on_each_pair's_order": {"agree": 7, "disagree": 0}, "mean_difference": -0.128, "mean_absolute_difference_as_percent_of_the_mean_size": 11.9, "mean_absolute_difference_in_changes_between_members_as_percent_of_their_mean_size": 31.8}}}, {"quantity": "the classical barrier to capturing an electron, in eV, where the level is in the gap and the curves give one under 2.5", "methods_and_checks": ["DFT, in supercells of 120 to 224 sites, with the screened hybrid HSE06, r²SCAN with 1/ε∞ of exact exchange (DD-r²SCAN), the middle-range hybrid HISS and plain r²SCAN. Each has its own band edges and its own curves, along the line between the two charges' minima. A small v is a vacancy. These missed their lab check: half of 16 in HSE06 were 0.12 to 2.3 eV where the measured activation energy is under 0.09, so a high one doesn't show that the real capture is slow."], "members": [{"member": "(+2/+1)", "note": "DD-r²SCAN's and r²SCAN's rest on an extended curve."}, {"member": "(+1/0)", "note": "HSE06's rests on an extended curve."}, {"member": "(0/-1)", "note": "-1 is never the stable charge. Its own record has further notes. HISS's rests on an extended curve. In HSE06 and DD-r²SCAN the carrier moves to other atoms on the way to the conduction band, and the curves follow it.", "HSE06": 0.0, "DD-r²SCAN": 0.04, "HISS": 0.0, "r²SCAN": 0.01}, {"member": "(-1/-2)", "note": "-1 is never the stable charge. Its own record has further notes. r²SCAN's rests on an extended curve.", "HSE06": 0.04, "HISS": 0.04, "r²SCAN": 0.0}, {"member": "(-2/-3)", "note": "Its own record has further notes. DD-r²SCAN's rests on an extended curve.", "DD-r²SCAN": 0.09}]}, {"quantity": "the classical barrier to capturing a hole, in eV, where the level is in the gap and the curves give one under 2.5", "methods_and_checks": ["DFT, in supercells of 120 to 224 sites, with the screened hybrid HSE06, r²SCAN with 1/ε∞ of exact exchange (DD-r²SCAN), the middle-range hybrid HISS and plain r²SCAN. Each has its own band edges and its own curves, along the line between the two charges' minima. A small v is a vacancy. These missed their lab check: half of 16 in HSE06 were 0.12 to 2.3 eV where the measured activation energy is under 0.09, so a high one doesn't show that the real capture is slow."], "members": [{"member": "(+2/+1)"}, {"member": "(+1/0)", "note": "HSE06's, DD-r²SCAN's, HISS's and r²SCAN's rest on an extended curve."}, {"member": "(0/-1)", "note": "-1 is never the stable charge. Its own record has further notes. HSE06's is over 2.5. r²SCAN's rests on an extended curve."}, {"member": "(-1/-2)", "note": "-1 is never the stable charge. Its own record has further notes. HSE06's is over 2.5."}, {"member": "(-2/-3)", "note": "Its own record has further notes. HSE06's is over 2.5."}]}]}